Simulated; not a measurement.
{"formula": "Sr2NiF7", "space_group": "P2_1/c", "property": "band gap", "method": {"name": "HSE06, without phonons or spin–orbit coupling", "program": "dft", "known_error": "In our tests on 44 magnetic insulators of 3d metals, HSE06 missed the measured gap, mostly an edge of absorption, by 0.7 eV on average, and was usually too wide."}, "notes": ["HSE06's band edges were sought on its k-mesh, at points where the ground state's bands lie at or near their edges, and where its own levels pointed to a narrower gap. So a place that symmetry doesn't fix is usually taken from those bands, and is only rough.", "Excitations within a partly filled d shell can absorb light far below this gap.", "Coordinates of k are in the reciprocal axes of the conventional cell.", "The remaining notes are on the crystal's structure and ground state.", "r²SCAN+U can choose the wrong magnetic order, or give one to a crystal that really has none."], "caution": "The crystal's structure or ground state is in some doubt; see the notes after the results.", "structure": {"cell": {"a": 5.413, "b": 10.759, "c": 9.25, "beta": 92.78}, "sites": [["Sr", "4e", 0.2359, 0.0643, 0.1385], ["Sr", "4e", 0.2277, 0.6699, 0.0317], ["Ni", "4e", 0.2995, 0.1362, 0.7062], ["F", "4e", 0.0585, 0.2441, 0.7567], ["F", "4e", 0.0394, 0.4928, 0.1627], ["F", "4e", 0.1326, 0.6189, 0.5022], ["F", "4e", 0.2537, 0.1919, 0.5237], ["F", "4e", 0.3744, 0.0807, 0.8858], ["F", "4e", 0.4682, 0.5281, 0.858], ["F", "4e", 0.4524, 0.7271, 0.2678]], "relaxed_in": "r²SCAN+U (U = 2.4 eV on Ni)", "starting_structure": "a guess, made by putting other elements into another crystal's structure, and relaxing or resizing it with learned potentials"}, "values": {"band_gap_eV": 3.3, "gap_type": "direct", "valence_top_at": "near k = (0.03, 0, 0.4)", "conduction_bottom_at": "near k = (0.03, 0, 0.4)", "least_direct_gap_eV": 3.3, "sizes_of_the_largest_moments_within_atomic_spheres_μB": {"Ni": 0.85}}, "ground_state": {"method": "r²SCAN+U", "program": "dft", "energy_above_hull_meV_per_atom": 1, "band_gap_eV": 1.42, "magnetic_order": "ferromagnetic", "kind_of_order_is_decided_in_this_method": false}, "notes_on_the_results": {"notes": ["Both edges belong to the majority spin.", "The valence bands are as high at Γ, to within 0.01 eV.", "The conduction bands are as low at a point near k = (0.12, 0, 0.38), to within 0.01 eV.", "The remaining notes are on the crystal's structure and ground state.", "The crystal's relaxation moved far from the starting structure.", "The magnetic order is undecided, since the lowest states are too close to rank with confidence."]}, "run_times": {"this_property": ["HSE06 single point with band energies (40 atoms, 16 k-points, bands at 6 k-points, spin-polarised): 70 s on 32 vCPUs (AMD EPYC)."]}}